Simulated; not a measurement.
{"formula": "ZrP2", "space_group": "Pnma", "property": "Seebeck coefficient against doping and temperature", "of": {"carriers": "electrons"}, "method": {"name": "Boltzmann equation at a constant relaxation time, on HSE06's bands with spin–orbit coupling, as our own script fitted them to its levels and r²SCAN's", "program": "The DFT code and BoltzTraP2 26.3.1", "known_error": "In our tests on five undoped semimetals at 300 K, it had the wrong sign in two, and missed the measured coefficients by 8 to 79 μV/K, while it gave another, Fe₂VAl, a false gap of about 1 eV. In later tests with the DFT code on ScAs and WSi₂, whose bands overlap by over 1 eV, it had the right signs, and missed their small coefficients by up to 7 μV/K. Our only test on a doped crystal whose bands overlap by over 0.1 eV in r²SCAN was Cu₃SbSe₄, which is really a semiconductor, and there it missed measured coefficients by up to 370 μV/K. Our checks add no k-points between the lines that a note describes, so a value can occasionally be off by several times what they show, above all where many bands cross near an edge, as in a supercell."}, "notes": ["Each mass is that of one parabolic band with as many electrons and the same conductivity or Seebeck coefficient. Those are of the electrons alone, and count the undoped crystal's own among them.", "The values without an axis are for grains of all orientations side by side.", "While one sign of carrier conducts, the coefficient depends on how the relaxation time changes with energy, and not on its length. The second set of values has scattering in proportion to the density of states, which in doped crystals missed measurements by more, nearly always falling short, and sometimes had the wrong sign. Among undoped semimetals it had the measured sign in CoSi, NbP, NbAs, TaAs and ScAs, but on r²SCAN's bands not in Fe₂VAl.", "Doping only moves the Fermi level in the static crystal's bands, which is crude at 10²¹ per cm³. Phonon drag and polarons are left out, and whether the crystal can be so doped or so heated isn't calculated."], "caution": "Some of these results are doubtful; see the notes after them.", "structure": {"cell": {"a": 6.516, "b": 3.526, "c": 8.794}, "sites": [["Zr", "4c", 0.2186, 0.25, 0.1623], ["P", "4c", 0.097, 0.25, 0.8545], ["P", "4c", 0.108, 0.25, 0.4606]], "relaxed_in": "r²SCAN", "starting_structure": "a measured one from the Crystallography Open Database"}, "values": {"net_doping_per_cm3": [1e+18, 1e+19, 1e+20, 1e+21], "seebeck_coefficient_microvolt_per_K": {"300 K": [-1, -1, -1, 0], "600 K": [-4, -4, -3, -9], "900 K": [-7, -7, -8, -19]}, "seebeck_coefficient_with_scattering_by_density_of_states_microvolt_per_K": {"300 K": [2, 2, 0, 13], "600 K": [3, 3, 2, 13], "900 K": [8, 8, 8, 12]}, "seebeck_coefficient_by_axis_microvolt_per_K": {"a": {"300 K": [-18, -18, -17, -4], "600 K": [-31, -31, -29, -15], "900 K": [-42, -42, -40, -28]}, "b": {"300 K": [20, 20, 22, null], "600 K": [33, 33, 34, null], "900 K": [36, 36, 35, 3]}, "c": {"300 K": [-9, -9, -10, null], "600 K": [-15, -15, null, null], "900 K": [-18, -18, null, null]}}, "conductivity_over_relaxation_time_1e18_per_ohm_m_s": {"300 K": [110, 110, 110, 110], "600 K": [110, 110, 110, 110], "900 K": [110, 110, 110, 120]}, "conductivity_over_relaxation_time_by_axis_1e18_per_ohm_m_s": {"a": {"300 K": [150, 150, 150, 180], "600 K": [140, 140, 150, 180], "900 K": [140, 140, 140, 180]}, "b": {"300 K": [130, 130, 120, null], "600 K": [130, 130, 120, null], "900 K": [130, 130, 130, 100]}, "c": {"300 K": [53, 53, 54, null], "600 K": [54, 55, 55, null], "900 K": [57, 57, 57, null]}}, "undoped_seebeck_coefficient_microvolt_per_K": {"300 K": -1, "600 K": -4, "900 K": -7}, "undoped_seebeck_coefficient_with_scattering_by_density_of_states_microvolt_per_K": {"300 K": 2, "600 K": 3, "900 K": 8}, "undoped_seebeck_coefficient_by_axis_microvolt_per_K": {"a": {"300 K": -18, "600 K": -31, "900 K": -42}, "b": {"300 K": 20, "600 K": 33, "900 K": 36}, "c": {"300 K": -9, "600 K": -15, "900 K": -18}}, "undoped_conductivity_over_relaxation_time_1e18_per_ohm_m_s": {"300 K": 110, "600 K": 110, "900 K": 110}, "undoped_conductivity_over_relaxation_time_by_axis_1e18_per_ohm_m_s": {"a": {"300 K": 150, "600 K": 140, "900 K": 140}, "b": {"300 K": 130, "600 K": 130, "900 K": 130}, "c": {"300 K": 53, "600 K": 54, "900 K": 56}}, "undoped_carriers_of_each_sign_per_cm3": {"300 K": 5.2e+20, "600 K": 5.5e+20, "900 K": 6.1e+20}, "fermi_level_above_the_conduction_band_bottom_eV": {"300 K": [0.29, 0.29, 0.31, 0.45], "600 K": [0.29, 0.29, 0.31, 0.44], "900 K": [0.29, 0.29, 0.3, 0.43]}, "conductivity_mass_in_electron_masses": {"300 K": [0.33, 0.34, 0.35, 0.45], "600 K": [0.36, 0.36, 0.37, 0.45], "900 K": [0.38, 0.38, 0.39, 0.45]}, "seebeck_mass_in_electron_masses": {"300 K": [0.71, 0.71, 0.71, 0.93], "600 K": [0.78, 0.78, 0.79, 1.0], "900 K": [0.86, 0.86, 0.88, 1.1]}, "highest_power_factor_over_relaxation_time_1e10_W_per_m_K2_s": {"300 K": null, "600 K": 0.83, "900 K": 4.3}, "doping_at_that_power_factor_per_cm3": {"300 K": null, "600 K": 1e+21, "900 K": 1e+21}, "seebeck_coefficient_at_that_power_factor_microvolt_per_K": {"300 K": null, "600 K": -9, "900 K": -19}, "overlap_of_these_bands_eV": 0.58}, "ground_state": {"method": "r²SCAN", "program": "dft", "energy_above_hull_meV_per_atom": 0, "magnetic_order": "none"}, "notes_on_the_results": {"notes": ["The bands are r²SCAN's, corrected by a fit to HSE06's own levels at 56 k-points. Near the edges the fit misses a point that is left out of it by about 16 meV, on average.", "The bands have an overlap of 0.58 eV. A narrow gap or an overlap can change much with the method, and these results with it. HSE06 was made self-consistent on a thin k-mesh, which can widen a narrow gap by about 0.05 eV.", "Within 0.3 eV of their bottom, the conduction bands have minima at a point near k = (0, 0.19, 0.02) (2 valleys) and at Γ (one valley, 0.11 eV higher). Here k is in the reciprocal axes of the conventional cell. Valleys with a barrier of under 15 meV between them count as one. Where two bands cross, the interpolation can make the crossing look like a valley.", "The sums count the calculated bands' states within 1.2 eV of the band edges, with BoltzTraP2's limit on the Fermi function's argument (fd._FD_XMAX) set to 60. For the second set, our script finds the mean squared velocity at each energy in bins of 0.005 meV, on up to eight randomly shifted k-meshes.", "BoltzTraP2 interpolated the bands from 1,743 k-points that symmetry leaves distinct, and misses further points near the edges by about 5 meV. The crystal's lattice planes lie up to 8.8 Å apart, so each k-point near a band edge was put on a line of 12 across the zone, at right angles to those planes. As a check, the sums were repeated with lines of half as many, and with a Fourier series that is smoother from one line to the next, and on a coarser mesh of the interpolated bands, each time with other random shifts. That changes the given tables of Seebeck coefficients and conductivities by 5% or less, with a coefficient's size taken as at least 86 μV/K and at most 500. Any that it changes by over 5%, or doesn't give, is null, as is an axis's coefficient wherever its conductivity is. So is any mass or power factor that rests on one, or itself changes by over 10%, or whose best doping isn't settled.", "If the real crystal has a gap, even HSE06 may leave it too narrow or closed, since the structure was relaxed without one, which can move the bonds that set it.", "The undoped crystal's own electrons and holes change the coefficient by 10 μV/K or more up to 10²¹ per cm³ at 300 K, up to 10²¹ at 600 K and up to 10²¹ at 900 K, and the second set's often at heavier doping and lower temperature too. Those values hang on the overlap, and on giving electrons and holes the same relaxation time.", "The undoped values hang on the overlap, and the coefficient above all on the assumption that electrons and holes have the same relaxation time. At 300, 600 and 900 K the two sets disagree even in its sign, so the bands alone don't settle it.", "The highest power factor is sought among the dopings of 10¹⁷ to 10²¹ per cm³ that give the coefficient the carriers' own sign, and leave the Fermi level within 0.5 eV of the overlap. At 600 and 900 K it is still rising at one of those limits. At 600 and 900 K its coefficient is under 100 μV/K in size, so the carriers' own conduction of heat would leave a poor thermoelectric."]}, "run_times": {"this_property": ["r²SCAN+SOC single point with band energies, 11 runs (12 atoms, 270 k-points): from 14 s (bands at 4 k-points) to 40 s (bands at 126 k-points) on 16 vCPUs (AMD EPYC), summing to 5.2 min.", "Gaussian-process model of a hybrid's correction to the bands, 4 runs: 2 s each on 4 vCPUs (Intel Xeon), summing to 8 s.", "HSE06+SOC single point with band energies, 3 runs (12 atoms, 30 k-points, light settings): from 92 s (bands at 13 k-points) to 1.8 min (bands at 18 k-points) on 16 vCPUs (AMD EPYC), summing to 5.0 min.", "r²SCAN+SOC single point with band energies, 8 runs (12 atoms, 270 k-points): from 39 s to 79 s (both of those: bands at 135 k-points) on 16 vCPUs (Intel Xeon), summing to 7.7 min.", "BoltzTraP2, band interpolation and Boltzmann transport, 4 runs (12 atoms, 12 bands): from 39 s to 91 s (both of those: 1,743 irreducible k-points) on 4 vCPUs (AMD EPYC), summing to 4.0 min.", "BoltzTraP2, band interpolation and search for valleys (12 atoms, 12 bands, 674 irreducible k-points): 22 s on 4 vCPUs (AMD EPYC).", "Together these used 5.1 vCPU-hours."]}}